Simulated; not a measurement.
{"formula": "YFe4Si2", "space_group": "Pnnm", "property": "Bader charges", "method": {"name": "r²SCAN, with Bader's analysis of the density", "program": "our DFT code", "known_error": "In our tests on over 100 crystals, our DFT code's and VASP's mean charges of an element differed by 0.01 e in the median, and by about 0.3 e at most, in perchlorates, where our DFT code's match a calculation with all the electrons."}, "notes": ["Sites are numbered by element in the order of the structure's list, and are given only where an element's atoms differ by 0.05 e or more.", "A Bader charge is not an oxidation state: in a salt it's usually smaller, and in an alloy it also counts how the atoms share the space.", "Our own script averages the atoms' charges, and gives any maximum of the density on a bond between two like atoms of a non-metal or metalloid to those atoms.", "Electrons between the atoms, as in an electride, count as an atom's unless the density has a maximum there.", "The remaining notes are on the crystal's structure and ground state.", "r²SCAN puts the magnetic metals Cr, Fe and Co too low in energy beside many of their compounds, so one that has been made can seem unstable, most of all where that element is among its competing phases.", "r²SCAN can give a metal moments that are too large, or that the real one lacks, and can choose the wrong order."], "structure": {"cell": {"a": 6.529, "b": 7.627, "c": 4.002}, "sites": [["Y", "2a", 0, 0, 0], ["Fe", "4g", 0.1472, 0.3772, 0], ["Fe", "4g", 0.4433, 0.1519, 0], ["Si", "4g", 0.2451, 0.6845, 0]], "relaxed_in": "r²SCAN", "starting_structure": "a calculated one from the Materials Project"}, "values": {"mean_charges_e": {"Y": 1.67, "Fe": -0.06, "Si": -0.71}, "charges_of_unlike_sites_e": {"Fe1": 0.05, "Fe2": -0.17}, "mean_basin_volumes_Å3": {"Y": 14.2, "Fe": 12.9, "Si": 17.0}}, "ground_state": {"method": "r²SCAN", "program": "our DFT code", "energy_above_hull_meV_per_atom": 31, "magnetic_order": "ferromagnetic", "kind_of_order_is_decided_in_this_method": false}, "notes_on_the_results": {"notes": ["The remaining notes are on the crystal's structure and ground state.", "The crystal's relaxation began in space group P4_2/mnm with 14 atoms in the primitive cell, and didn't keep that symmetry."]}, "run_times": {"this_property": ["Our DFT code, r²SCAN single point with Bader charges (14 atoms, 448 k-points, spin-polarised): 49 s on 16 vCPUs (AMD EPYC)."]}}